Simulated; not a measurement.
{"formula": "Ba6IrTe2I3", "space_group": "C2/m", "property": "plasma frequency and Fermi velocity", "method": {"name": "r²SCAN+rVV10", "program": "The DFT code and BoltzTraP2 26.3.1", "known_error": "In our tests on 28 metals, its plasma frequencies missed the measured ones by 13% in the median and were mostly too high, most of all in the magnets Fe and FeSn, at 1.7 and 2.6 times the measured."}, "notes": ["BoltzTraP2 interpolated the bands from 476 irreducible k-points. The sums over the Fermi surface are at 300 K, without spin–orbit coupling. The plasma frequency is Drude's, unscreened. All electrons are taken to have one mean free path λ, which isn't calculated. Correlations that make electrons heavier are left out.", "These are the figures of the magnetic order that is given, and can change much with that order."], "caution": "Some of these results are doubtful; see the notes after them.", "structure": {"cell": {"a": 8.559, "b": 14.597, "c": 8.564, "beta": 109.3}, "sites": [["Ba", "4i", 0.2294, 0, 0.7744], ["Ba", "8j", 0.2175, 0.147, 0.2101], ["Ir", "2a", 0, 0, 0], ["Te", "4g", 0, 0.334, 0], ["I", "2d", 0, 0.5, 0.5], ["I", "4h", 0, 0.1828, 0.5]], "relaxed_in": "r²SCAN+rVV10", "starting_structure": "a calculated one from the Alexandria database"}, "values": {"plasma_frequency_eV": 0.48, "rms_fermi_velocity_1e5_m_per_s": 1.06, "resistivity_times_mean_free_path_1e-16_ohm_m2": 247, "lowest_plasma_frequency_eV": 0.15, "highest_plasma_frequency_eV": 0.69, "resistivity_times_mean_free_path_along_best_axis_1e-16_ohm_m2": 131, "resistivity_times_mean_free_path_along_worst_axis_1e-16_ohm_m2": null}, "ground_state": {"method": "r²SCAN+rVV10", "program": "dft", "energy_above_hull_meV_per_atom": 4, "magnetic_order": "antiferromagnetic"}, "notes_on_the_results": {"notes": ["The plasma frequency is 0.69 eV along a, 0.45 along b and 0.15 normal to the ab plane, with a root mean square of 0.48. On their own k-mesh, these sums have 0.33 states per eV and atom at the Fermi level.", "The resistivity times λ is 131 × 10⁻¹⁶ Ω m² along a, 249 along b and 1900 normal to the ab plane, with a harmonic mean of 247. A product of over 999 isn't given as a value, since it is only rough, and the k-mesh's noise can make it far too low.", "A plasma frequency under 0.2 eV may be mostly the k-mesh's noise.", "The remaining notes are on the crystal's structure and ground state.", "Each spin is spread over several atoms or lies between them. The spin density's absolute value adds up to 2.08 μB per formula unit, and the moments within atomic spheres, without their signs, to 0.53. The state that counts as parallel spins has a net moment of 2.00 μB per formula unit. DFT often gives a metal weak moments that the real one lacks, so this one's may not be real.", "Spin–orbit coupling takes the ground state's density of states at the Fermi level from 0.43 to 0.31 per eV per atom. The coupling's change in the states at the Fermi level is only rough, above all near a band's edge, since its tetrahedra aren't corrected for the bands' curvature."]}, "run_times": {"this_property": ["r²SCAN+rVV10 single point with band energies, 7 runs (24 atoms, 96 k-points, spin-polarised): from 2.8 min (bands at 34 k-points) to 16 min (bands at 320 k-points) on 16 vCPUs (Intel Xeon), summing to 54 min.", "BoltzTraP2, band interpolation and Boltzmann transport, 4 runs (24 atoms, 14 bands): from 3 s (65 irreducible k-points) to 4 s (476 irreducible k-points) on 16 vCPUs (AMD EPYC), summing to 14 s.", "Together these used 14 vCPU-hours."]}}